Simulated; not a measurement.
{"formula": "Sr2IBrF2", "space_group": "P4mm", "property": "refractive index and optical absorption", "method": {"name": "r²SCAN+rVV10 by independent particles, moved to HSE06's gap, without excitons, local fields, phonons or spin–orbit coupling", "program": "dft", "known_error": "In our tests on 54 crystals with direct gaps over 1.2 eV, it missed the refractive index measured below the gap by 3% on average, while Abbe numbers were about a quarter too high, and absorption near the edge was often only half the measured."}, "notes": ["If p, d or f levels of I form a band edge, spin–orbit coupling mixes them, which can shrink the spread between polarisations.", "The onsets rest on HSE06's gap, which is too narrow in such halides, and leave out excitons, which lower a real edge and so take back part of that error. In our tests on five, that gap lay from 1.5 eV under the measured edge of absorption to 0.3 above it.", "The remaining notes are on the crystal's structure and ground state.", "The gap of a halide in r²SCAN+rVV10 is typically 25 to 35% too narrow, by our tests.", "With spin–orbit coupling a gap in r²SCAN+rVV10 is usually too narrow, so it needn't be nearer the real one than the gap without."], "caution": "Some of these results are doubtful; see the notes after them.", "values": {"refractive_index_at_long_wavelengths": 1.83, "electronic_permittivity": 3.33, "refractive_index_at_589_nm": 1.86, "refractive_index_at_589_nm_by_polarisation": {"across c": 1.87, "along c": 1.83}, "birefringence_at_long_wavelengths": 0.036, "birefringence_at_589_nm": 0.039, "abbe_number": 36, "onset_of_direct_absorption_at_1_per_μm_eV": 5.84, "onset_above_band_gap_eV": 0.11, "onset_of_direct_absorption_at_10_per_μm_eV": 6.37, "direct_absorption_at_589_nm_per_μm": 0, "efficiency_of_an_ideal_solar_cell_0.5_μm_thick_by_direct_absorption_percent": 0.0}, "structure": {"cell": {"a": 4.22, "c": 8.033}, "sites": [["Sr", "1a", 0, 0, 0], ["Sr", "1b", 0.5, 0.5, 0.3332], ["I", "1a", 0, 0, 0.5372], ["Br", "1b", 0.5, 0.5, 0.8559], ["F", "2c", 0.5, 0, 0.1737]], "relaxed_in": "r²SCAN+rVV10", "starting_structure": "a calculated one, made by putting other elements into a structure from the Materials Project or the Crystallography Open Database and relaxing it with the learned potential PET-OMat"}, "ground_state": {"method": "r²SCAN+rVV10", "program": "dft", "energy_above_hull_meV_per_atom": 7, "magnetic_order": "none"}, "notes_on_the_results": {"notes": ["Every transition is moved up by 0.59 eV, which makes the least direct gap 5.74 eV, as in HSE06. That is also its band gap.", "The transition across r²SCAN+rVV10's least direct gap, at Γ, is allowed: its Kane energy 2|p|²/m is 1.33 eV, as a mean over polarisations (2.0 across c and 0.00 along c). That is summed over the 2 transitions within about 0.03 eV of the lowest.", "Some polarisation reaches 1 per μm at 5.80 eV, and at 6.13 eV all of them do, a spread of 0.32 eV. By axis, it is first reached at 5.80 eV across c and 6.13 eV along c.", "Up to 13 eV, the mean ε₂, smoothed by 0.1 eV, has peaks of 7.5 at 8.0 eV and 3.2 at 10.7 eV.", "Spin–orbit coupling, which is left out, narrows the least direct gap by 0.34 eV, and may move the onsets by as much.", "The remaining notes are on the crystal's structure and ground state.", "The crystal's strongest bonds, judged by their lengths, formed layers before its relaxation, and now form a three-dimensional network."]}, "run_times": {"this_property": ["HSE06 single point with band energies (6 atoms, 75 k-points, bands at 3 k-points): 20 s on 16 vCPUs (Intel Xeon).", "r²SCAN+rVV10 single point with independent-particle optics (6 atoms, 128 k-points, 66 bands, k·p interpolation between the k-points): 28 s on 4 vCPUs (AMD EPYC).", "r²SCAN+rVV10 single point with independent-particle optics (6 atoms, 128 k-points, 1 k-point for the optics, 26 empty bands): 12 s on 4 vCPUs (AMD EPYC).", "Together these used 8.0 vCPU-minutes."]}}